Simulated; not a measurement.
{"formula": "RbTlZrTe3", "space_group": "P2_1/m", "property": "orbital make-up of the electronic states", "method": {"name": "r²SCAN+rVV10, with Löwdin's projections of the states", "program": "our DFT code", "known_error": "In our tests on 61 crystals, our DFT code and VASP agreed within 0.05 eV on a centre and 1 point on a share nine times in ten, but another choice of orbitals often changes a share by 10 to 60% of itself, and typically moves a centre by 0.1 eV, or by 0.3 for an early metal's d and 0.7 for a metal's p."}, "notes": ["Our DFT code projects the states on free atoms' orbitals, made orthogonal by Löwdin's method, and our own script averages over energy, so counts and shares are approximate.", "A shell's centre is the mean energy of the middle 80% of its filled states, over all its element's atoms, and its marks are the means around their 10% and 90% points. Its count includes its share of the bonds, so a formally empty shell has one too.", "Energies are from the valence-band top, and states are counted down to −17 eV. A shell may have gaps between its marks, so its centre is a mean and needn't be a level. Weight in a distant band can pull a mark far out, and the centre too.", "The shares of the highest filled and the lowest empty state are means over any states that are degenerate with them. Those within 0.3 eV can differ, since a flatter band nearby can outweigh that state.", "The rest of the states lies in shells that aren't named, such as most elements' outer s, or in no orbital, as between the atoms. Most metals' empty p shells aren't projected on, so their neighbours' counts and shares take in part of that weight.", "These states are calculated without spin–orbit coupling, which would split Rb 4p, Te 5p and Tl 6p."], "caution": "The crystal's structure or ground state is in some doubt; see the notes after the results.", "structure": {"cell": {"a": 8.525, "b": 4.239, "c": 11.697, "beta": 95.48}, "sites": [["Rb", "2e", 0.2481, 0.25, 0.4812], ["Tl", "2e", 0.9373, 0.25, 0.8587], ["Zr", "2e", 0.5944, 0.25, 0.1645], ["Te", "2e", 0.3068, 0.25, 0.988], ["Te", "2e", 0.5617, 0.25, 0.7148], ["Te", "2e", 0.885, 0.25, 0.297]], "relaxed_in": "r²SCAN+rVV10", "starting_structure": "a calculated one from the Open Quantum Materials Database"}, "values": {"filled_shells": {"Rb 4p": {"electrons_per_atom": 6.0, "centre_eV": -11.73, "lower_mark_eV": -12.0, "upper_mark_eV": -11.3}, "Tl 6s": {"electrons_per_atom": 1.9, "centre_eV": -5.06, "lower_mark_eV": -6.6, "upper_mark_eV": -1.3}, "Tl 6p": {"electrons_per_atom": 1.1, "centre_eV": null, "lower_mark_eV": null, "upper_mark_eV": -1.2}, "Zr 4d": {"electrons_per_atom": 2.7, "centre_eV": null, "lower_mark_eV": null, "upper_mark_eV": -1.2}, "Te 5s": {"electrons_per_atom": 1.8, "centre_eV": -10.82, "lower_mark_eV": -11.8, "upper_mark_eV": -9.3}, "Te 5p": {"electrons_per_atom": 4.6, "centre_eV": -2.3, "lower_mark_eV": -4.1, "upper_mark_eV": -0.9}}, "shares_within_0.3_eV_of_the_valence_band_top_percent": {"Te 5p": 64, "Zr 4d": 18, "Tl 6s": 13, "Tl 6p": 2, "the rest": 3}, "shares_within_0.3_eV_of_the_conduction_band_bottom_percent": {"Zr 4d": 76, "Te 5p": 13, "Tl 6p": 1, "Tl 6s": 1, "Te 5s": 1, "the rest": 7}, "shares_of_the_highest_filled_state_percent": {"Te 5p": 57, "Zr 4d": 25, "Tl 6s": 13, "Tl 6p": 1, "the rest": 4}, "shares_of_the_lowest_empty_state_percent": {"Zr 4d": 80, "Te 5p": 9, "Te 5s": 1, "Tl 6p": 1, "the rest": 8}}, "ground_state": {"method": "r²SCAN+rVV10", "program": "our DFT code", "energy_above_hull_meV_per_atom": 0, "magnetic_order": "none"}, "notes_on_the_results": {"notes": ["Part of Tl 6p lies far down, among the s bands, which pull its lower mark down to −11.1 eV, and can pull its centre too, which comes out at −4.21 eV, so neither is given as a value.", "Part of Zr 4d lies far down, among the s bands, which pull its lower mark down to −7.2 eV, and can pull its centre too, which comes out at −2.66 eV, so neither is given as a value.", "The highest energy at which Rb 4p holds most of the states is −11.56 eV, with no empty range between that and the next filled states.", "The remaining notes are on the crystal's structure and ground state.", "In r²SCAN+rVV10, a gap as narrow as this crystal's is often half the real one, or less."]}, "run_times": {"this_property": ["Our DFT code, r²SCAN+rVV10 single point with density of states (12 atoms, 84 k-points, 455-point k-mesh for the density of states): 24 s on 16 vCPUs (AMD EPYC)."]}}